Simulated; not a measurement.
{"film": "amorphous In–Hf–Zn oxide (In:Hf:Zn = 3:1:2)", "atoms_in_a_cell": {"In": 30, "Hf": 10, "Zn": 20, "O": 85}, "method": "Plane-wave PAW calculations in our DFT code, on periodic amorphous cells of 52 to 72 metal atoms, which a learned potential quenched and r²SCAN relaxed. The other methods are single points there, and the nuclei are at rest. DD-PBE0 has 1/ε∞ of exact exchange, and HISS is a double range-separated hybrid. DD-RSH-CAM has Thomas and Fermi's range here, counting any filled outer d shells, which isn't fitted to ε(q) as the published method's is. In the gaps that share is 0.251 and that range 1.27 Å⁻¹, while for ε∞ DD-PBE0's share is 1.11 over r²SCAN's ε∞ of the cell. The structures are from the one k-point (¼, ¼, ¼), and the levels and masses from a 2×2×2 mesh that includes Γ. Permittivities are by perturbation theory, with the field on a shifted 2×2×2 mesh in r²SCAN, and at that one k-point in DD-PBE0, which lowered a hybrid's ε∞ by 1% in a cell of InGaZnO₄. The middle of the smooth cutoff is at 540 eV, or 510 in the hybrids and 570 in TASK, and the ageing's trials were at 330.", "film's_making": "The film is modelled by 6 cubic and periodic cells of 145 atoms, with no surface and no hydrogen of their own. They're fully oxidised (In at +3, Hf at +4, Zn at +2), so no cation dopes them, and they have no carriers. A learned potential cooled each from a melt, at 30 K/ps from 1,900 to 700 K, at no pressure. Its cations began mixed at random, and cells so small can't show whether they would separate. 1 more of this film's cells was dropped for beginning to crystallise. r²SCAN relaxed the cells to zero pressure, though a cube keeps a shear stress, mostly of 1 to 2 GPa, and aged them: it put a vacancy (neutral, and +2) or a proton at each O, or a hydride beside each metal atom, relaxed, undid that and relaxed again, and kept forms that were over 0.04 eV lower with no O–O or metal–metal bond. A wider search can still find lower ones. A sputtered or ALD film isn't made so, and its structure may differ.", "definitions": "The gap is from the highest filled level to the lowest empty one. The former is a localised tail state, so it isn't a Tauc gap. An edge's zero is the electrostatic potential within 0.5 Å of the O nuclei, less the free atom's, as a mean. It depends on the PAW datasets, so only changes between films in one method mean anything. Those aren't band offsets, since the zero moves with O's neighbours, as a core level does. The mass is the mean of three at the conduction band's minimum, with no carriers. The ions' part is harmonic and at fixed strain, and one soft mode can raise it greatly, so a film's is its cells' median. A metal atom is bonded to each O within 2.65 Å for In, 2.75 Å for Hf and 2.5 Å for Zn. The number of atoms that a state is spread over is the inverse of the sum of their shares' squares. Bragg strength is the mean of the three largest |⟨exp(ik·r)⟩|², and crystal-like atoms are counted by Steinhardt's q₆, each for the more ordered of the cations and the anions. A cell that passed 0.35 or 25% was dropped.", "known_errors": "The following tests are of the same methods in amorphous In–Ga–Zn oxides, and not in this film. In one cell of InGaZnO₄, Γ alone gave gaps within 0.05 eV (1.1%) of this mesh's in r²SCAN, TASK, HSE06, PBE0, DD-RSH-CAM and G₀W₀, and finer meshes raised r²SCAN's ε∞ by 0.4%. G₀W₀'s gap there, at Γ, was 21% wider from HSE06 than from r²SCAN. Before any ageing, eight cells of InGaZnO₄ that were three times as large had mean gaps at Γ 11 ± 4% narrower in r²SCAN and 7 ± 2% in HSE06 than eight of 168 atoms (with standard errors). So the gap isn't converged in size, probably since a larger cell holds a deeper tail state. In r²SCAN those cells were 1.3 ± 0.8% denser, and their mean bonds 0.1 to 0.2% longer. For ten cells drawn at random across the films, r²SCAN in VASP (at 600 eV, with its own PAW datasets) gave gaps at Γ 1.2 to 2.7% narrower than our DFT code's, and pressures of 0.8 to 1.1 GPa, which our DFT code's stiffnesses turn into 0.8 to 1.2% more volume. With harder datasets, at 750 eV and Γ alone, one of them had −0.6 GPa.", "lab_check": "Measured amorphous oxides with Sn, Si or Mg were compared with the nearest of our films, or with a mean of two. Films with W, Al, Hf or any other added cation weren't checked, nor were any masses, edges or permittivities. Four densities, of In–Si and In–Sn oxides, were 7.2% off in r²SCAN (root mean square), and their changes by 60% of the measured ones, which misses our bars of 5 and 50%. In–Si's three were 5 to 9% too high and In–Sn's 4% too low, but they were measured in different ways. With no bar set, ours were 16 and 21% denser than an ALD Sn–Zn oxide and SnO₂ from solution. The peaks of nine In–O, Sn–O and Zn–O bond lengths were 0.8% off (root mean square), within our bar of 2%. Against six measured gaps of oxides with Sn or Mg, HSE06's were 17 to 45% too narrow (31% on average), which misses our bar of 15%, r²SCAN's 63% and TASK's 36%, while DD-RSH-CAM's were on average 18% too wide. HISS's and DD-PBE0's were 12 and 15% off, either way (root mean squares). No method gave the changes from film to film better than guessing none, though the papers' ways of reading a gap differ by about as much as their films do. A measured gap is an extrapolated onset, which leaves out the tail states that set these.", "cell": 4, "structure_in_r²SCAN": {"cube's_side_Å": 12.2729, "positions_Å": ["In 1.500 0.626 6.639", "In 5.096 6.112 10.149", "In 10.957 9.701 2.508", "In 2.399 3.567 7.992", "In 5.291 4.806 6.662", "In 4.182 8.046 4.490", "In 1.915 0.592 0.826", "In 7.806 9.311 5.191", "In 4.162 1.925 5.306", "In 4.786 1.000 8.292", "In 2.969 7.057 7.761", "In 8.328 0.797 9.819", "In 1.069 9.668 8.098", "In 6.436 4.817 0.790", "In 10.545 6.125 3.942", "In 12.217 3.739 1.934", "In 10.743 11.191 5.446", "In 7.211 12.006 6.403", "In 2.046 10.767 4.143", "In 9.239 6.952 7.267", "In 5.151 2.136 2.004", "In 10.077 10.127 8.420", "In 1.442 4.488 5.229", "In 6.972 6.270 3.829", "In 1.441 6.981 2.759", "In 10.784 2.298 5.186", "In 3.786 2.539 11.267", "In 4.263 10.524 6.491", "In 3.104 10.824 10.187", "In 7.521 8.392 1.830", "Hf 8.544 12.085 3.278", "Hf 5.536 10.708 2.768", "Hf 12.139 10.716 11.190", "Hf 8.974 4.965 10.539", "Hf 1.001 4.838 10.644", "Hf 0.134 8.256 5.356", "Hf 11.304 2.247 11.397", "Hf 2.315 7.595 11.126", "Hf 7.661 2.907 4.343", "Hf 8.738 10.593 0.129", "Zn 10.179 6.948 0.902", "Zn 1.800 9.722 1.158", "Zn 5.765 0.143 11.994", "Zn 11.104 0.829 2.025", "Zn 8.326 1.971 0.638", "Zn 2.896 4.416 1.097", "Zn 7.858 7.936 10.276", "Zn 11.048 7.668 10.193", "Zn 5.551 9.180 11.711", "Zn 4.088 4.892 3.562", "Zn 6.538 3.018 10.648", "Zn 6.066 10.631 9.228", "Zn 11.217 4.067 8.394", "Zn 6.077 8.103 7.498", "Zn 1.560 2.027 3.735", "Zn 9.249 4.063 2.017", "Zn 4.340 7.464 1.326", "Zn 10.975 1.207 8.079", "Zn 8.432 3.626 7.588", "Zn 1.455 1.064 9.789", "O 1.815 9.725 11.446", "O 8.031 1.631 2.556", "O 1.069 11.393 9.434", "O 6.296 6.694 1.649", "O 2.660 8.742 9.255", "O 11.706 0.573 6.371", "O 9.799 6.670 11.298", "O 2.648 1.298 8.222", "O 1.572 4.912 2.432", "O 8.328 4.210 0.086", "O 12.130 10.045 0.825", "O 5.207 4.314 11.275", "O 0.666 4.761 8.604", "O 6.362 8.531 3.783", "O 6.328 10.028 6.657", "O 0.447 6.837 10.749", "O 2.465 0.642 4.714", "O 12.268 0.411 11.876", "O 5.306 6.280 8.075", "O 4.489 2.945 7.210", "O 6.349 8.756 9.332", "O 6.870 0.107 8.474", "O 5.278 1.589 10.199", "O 1.979 8.533 4.274", "O 10.567 7.263 5.731", "O 0.523 3.467 12.149", "O 1.206 2.789 6.461", "O 9.560 8.761 1.205", "O 8.036 3.092 9.482", "O 4.431 7.562 11.560", "O 0.450 6.187 4.709", "O 6.375 2.141 0.267", "O 5.697 2.378 4.001", "O 11.735 7.830 3.136", "O 10.511 2.613 1.269", "O 3.613 6.731 3.004", "O 9.421 5.243 8.401", "O 8.958 10.657 6.566", "O 9.425 10.193 3.976", "O 4.273 11.190 8.488", "O 3.038 3.383 4.253", "O 8.744 7.067 3.269", "O 5.131 0.064 1.716", "O 2.366 3.328 10.065", "O 12.016 1.921 9.527", "O 12.233 10.265 4.235", "O 7.492 8.969 11.952", "O 9.838 12.146 8.766", "O 10.227 2.851 7.196", "O 4.202 8.328 6.539", "O 7.239 6.052 10.412", "O 10.878 4.135 10.504", "O 11.557 9.728 6.809", "O 10.725 5.394 1.938", "O 6.902 11.342 4.280", "O 5.023 10.880 11.042", "O 5.074 0.328 6.267", "O 9.372 8.212 8.929", "O 2.370 5.559 11.960", "O 9.556 3.848 4.280", "O 2.088 10.825 6.444", "O 11.793 9.336 9.576", "O 4.159 10.272 4.285", "O 2.324 11.257 2.110", "O 9.422 1.618 11.377", "O 10.142 10.564 11.046", "O 4.727 4.248 1.855", "O 9.819 11.679 1.593", "O 7.548 7.435 6.206", "O 10.464 0.553 3.927", "O 2.945 6.134 9.634", "O 0.020 3.264 4.088", "O 1.191 7.852 6.971", "O 2.778 0.535 11.191", "O 5.268 5.817 4.848", "O 5.116 9.287 1.462", "O 7.585 11.900 11.435", "O 3.216 2.327 1.000", "O 7.188 3.877 6.126", "O 7.417 4.356 2.810", "O 2.979 5.201 6.642", "O 8.279 1.162 5.215", "O 0.641 1.541 2.139", "O 7.479 10.663 1.924", "O 2.202 7.877 1.000"], "greatest_shear_stress_from_being_held_cubic_GPa": 1.0}, "network_in_r²SCAN": {"percent_of_atoms_by_their_number_of_bonds": {"In": {"4": 3, "5": 43, "6": 50, "7": 3}, "Hf": {"6": 60, "7": 40}, "Zn": {"3": 5, "4": 65, "5": 30}, "O": {"2": 1, "3": 29, "4": 67, "5": 2}}, "bonds'_quartiles_Å": {"In–O": [2.101, 2.166, 2.23], "Hf–O": [2.063, 2.125, 2.201], "Zn–O": [1.948, 1.988, 2.067]}, "percent_of_linked_polyhedra_that_share": {"a corner": 73, "an edge": 25, "a face": 2}, "radius_of_a_cell's_widest_void_to_the_nuclei_Å": 2.4, "Bragg_strength": 0.17, "percent_of_crystal-like_atoms": 0, "mean_Bader_charges_e": {"In": 1.93, "Hf": 2.69, "Zn": 1.31, "O": -1.31}}, "edge_states_in_HSE06": {"highest_filled": {"atoms_that_it_is_spread_over": 6, "percent_on": {"In": 3, "Hf": 1, "Zn": 5, "O": 91}}, "lowest_empty": {"atoms_that_it_is_spread_over": 119, "percent_on": {"In": 32, "Hf": 2, "Zn": 12, "O": 54}}}, "warnings_on_these_values": ["permittivities: soft_polar_mode", "DD-PBE0's ε∞: coarse_field_mesh"], "values": {"gap, in eV": {"r²SCAN": 1.33, "TASK": 2.2, "HSE06": 2.31, "HISS": 3.18, "DD-PBE0": 3.03, "DD-RSH-CAM": 3.72}, "valence edge against a reference at the O atoms, in eV": {"r²SCAN": -10.09, "TASK": -10.59, "HSE06": -10.82, "HISS": -11.83, "DD-PBE0": -11.23, "DD-RSH-CAM": -11.97}, "conduction edge against a reference at the O atoms, in eV": {"r²SCAN": -8.76, "TASK": -8.39, "HSE06": -8.5, "HISS": -8.65, "DD-PBE0": -8.21, "DD-RSH-CAM": -8.25}, "electron's effective mass, in m₀": {"r²SCAN": 0.273, "TASK": 0.328, "HSE06": 0.291}, "optical permittivity ε∞": {"r²SCAN": 4.39, "DD-PBE0": 3.96}, "ions' part of the static permittivity": {"r²SCAN": 13.1}, "density, in g/cm³": {"r²SCAN": 7.09}, "mean In–O bond, in Å": {"r²SCAN": 2.18}, "mean Hf–O bond, in Å": {"r²SCAN": 2.148}, "mean Zn–O bond, in Å": {"r²SCAN": 2.02}, "mean number of bonds of In": {"r²SCAN": 5.53}, "mean number of bonds of Hf": {"r²SCAN": 6.4}, "mean number of bonds of Zn": {"r²SCAN": 4.25}, "mean number of bonds of O": {"r²SCAN": 3.71}}, "ageing_in_r²SCAN": {"trials": 315, "distinct_lower_forms_found,_summed_over_their_rounds": 0, "lower_forms_taken": 0, "each_cell's_fall_in_energy_eV": [0.0], "like_trials_afterwards_at_random_sites": 24, "falls_of_over_0.04_eV_in_those": []}, "note_on_the_runs": "A run of the ageing, or of its test, holds up to about 50 relaxations, of which only the longest gives the steps and atoms below. A figure in a warning there is one run's.", "run_times": ["anneals by molecular dynamics, and relaxations with a learned potential, and not DFT, 3 runs (145 atoms): 122 to 850 s each on one shared H100.", "r²SCAN relaxation of the atoms and the volume, in our DFT code (145 atoms): 85 s on 16 vCPUs (Intel Xeon).", "rough r²SCAN relaxations that age the cell, in our DFT code, 105 runs (144 to 146 atoms): 216 to 1,415 s each on 8 vCPUs (AMD EPYC, Intel Xeon).", "permittivities by perturbation theory, in r²SCAN and then DD-PBE0, in our DFT code (145 atoms): 89 s on one H100.", "single points in r²SCAN, TASK, HSE06, HISS, DD-PBE0, DD-RSH-CAM, with the search for lower states, in our DFT code (145 atoms): 195 s on one H100.", "effective masses by perturbation theory, in r²SCAN, TASK and HSE06, in our DFT code (145 atoms): 24 s on one H100.", "r²SCAN relaxations that test the cell's ageing, in our DFT code (144 atoms): 1,435 s on 16 vCPUs (AMD EPYC)."]}